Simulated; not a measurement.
{"formula": "Na2Fe2OSe2", "space_group": "I4/mmm", "property": "electric field gradients and quadrupole couplings", "method": {"name": "r²SCAN", "program": "dft", "known_error": "In our tests on 74 crystals, none a known magnet or with a U, 83 quadrupole couplings lay typically 10% from the measured ones, but small ones can be far off, and in four salts with nearly degenerate d orbitals Fe's Mössbauer splittings were mostly 1.6 to 3 times too large."}, "notes": ["The gradients are for atoms at rest. Vzz is the tensor's principal value of largest size. A coupling is the size of eQVzz/h, for the isotope's tabulated quadrupole moment Q (Stone, IAEA, INDC(NDS)-0833, 2021).", "The remaining notes are on the crystal's structure and ground state.", "r²SCAN can choose the wrong magnetic order, or give one to a crystal that really has none.", "r²SCAN puts the magnetic metals Cr, Fe and Co too low in energy beside many of their compounds, so this crystal's energy above the hull may be too high."], "caution": "The crystal's structure or ground state is in some doubt; see the notes after the results.", "structure": {"cell": {"a": 4.082, "c": 14.649}, "sites": [["Na", "4e", 0, 0, 0.1717], ["Fe", "4c", 0, 0.5, 0], ["O", "2a", 0, 0, 0], ["Se", "4e", 0, 0, 0.376]], "relaxed_in": "r²SCAN", "starting_structure": "a calculated one from the Open Quantum Materials Database"}, "values": {"sites": {"Na": {"Vzz_1e21_V_per_m2": -0.32, "asymmetry": 0.03, "Vzz_axis": "along c (towards a neighbouring O)", "isotope": "23Na", "quadrupole_coupling_size_MHz": 0.795, "highest_NQR_line_MHz": 0.398}, "Fe": {"Vzz_1e21_V_per_m2": 9.57, "asymmetry": 0.18}, "O": {"Vzz_1e21_V_per_m2": -5.56, "asymmetry": 0.07, "isotope": "17O", "quadrupole_coupling_size_MHz": 3.44, "highest_NQR_line_MHz": 1.03}, "Se": {"Vzz_1e21_V_per_m2": 2.72, "asymmetry": 0.01}}}, "ground_state": {"method": "r²SCAN", "program": "dft", "energy_above_hull_meV_per_atom": 59, "magnetic_order": "antiferromagnetic"}, "notes_on_the_results": {"notes": ["Among the atoms of Na, Vzz lies along 2 different directions.", "The gradients are those of the magnetic state, whose order, uneven filling of the orbitals or slight distortion can give a site a gradient or an asymmetry that the structure's symmetry forbids. Where it makes a site's atoms differ, the largest is given. Vzz runs from −0.32 to −0.30 at Na and from +0.91 to +2.72 at Se. An NQR line leaves out the hyperfine field of that order, which would split it.", "The remaining notes are on the crystal's structure and ground state.", "Without a U, the gap in r²SCAN of a compound with moments on an open d shell can be several times too narrow."]}, "run_times": {"this_property": ["r²SCAN single point with electric field gradients (28 atoms, 128 k-points, spin-polarised): 50 s on 16 vCPUs (AMD EPYC)."]}}